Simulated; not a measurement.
{"formula": "Sr2LaInTe4", "space_group": "P2/m", "property": "electronic permittivity and Born charges", "method": {"name": "HSE06 perturbation theory, with the ions held, on the structure from r²SCAN+rVV10", "program": "dft", "known_error": "In our tests of HSE06 on 19 crystals without moments, the electronic permittivity was typically 2% from the measured one, and at worst 35% too low."}, "notes": ["The indices and the reflectance, at normal incidence, hold well below the gap and above the vibrations, and the polarisability is by Clausius and Mossotti's relation. A single permittivity is a mean over directions, and the single index and the reflectance follow from the mean electronic permittivity. The principal indices are listed lowest first, and the birefringence is their spread.", "Tensors have x along a and y in the plane of a and b, and a Born tensor is that of the atom at its site's listed position, with a row for each direction of the field. An element's sites are numbered in the structure's order.", "The structure's stability wasn't tested in HSE06.", "The values leave out spin–orbit coupling."], "caution": "Some of these results are doubtful; see the notes after them.", "structure": {"cell": {"a": 7.955, "b": 4.69, "c": 8.268, "beta": 108.88}, "sites": [["Sr", "1a", 0, 0, 0], ["Sr", "1f", 0, 0.5, 0.5], ["La", "1e", 0.5, 0.5, 0], ["In", "1g", 0.5, 0, 0.5], ["Te", "2m", 0.2581, 0, 0.758], ["Te", "2n", 0.2532, 0.5, 0.24]], "relaxed_in": "r²SCAN+rVV10", "starting_structure": "a calculated one from the Alexandria database"}, "values": {"electronic_permittivity": 7.46, "refractive_index": 2.73, "principal_refractive_indices": [2.629, 2.722, 2.837], "birefringence": 0.208, "reflectance_below_the_gap": 0.215, "electronic_polarisability_Å3_per_formula_unit": 47.6, "electronic_permittivity_tensor": [[7.05, 0, -0.37], [0, 7.41, 0], [-0.37, 0, 7.91]], "born_charges_e": [{"site": "Sr1", "mean": 2.25, "tensor": [[2.7, 0, 0.36], [0, 2.23, 0], [0.27, 0, 1.82]]}, {"site": "Sr2", "mean": 2.73, "tensor": [[2.96, 0, 0.03], [0, 2.34, 0], [0.05, 0, 2.88]]}, {"site": "La", "mean": 3.71, "tensor": [[3.44, 0, -0.5], [0, 4.05, 0], [-0.72, 0, 3.63]]}, {"site": "In", "mean": 2.14, "tensor": [[1.44, 0, -0.16], [0, 2.29, 0], [-0.05, 0, 2.69]]}, {"site": "Te1", "mean": -2.62, "tensor": [[-2.19, 0, -0.24], [0, -3.03, 0], [-0.51, 0, -2.65]]}, {"site": "Te2", "mean": -2.79, "tensor": [[-3.08, 0, 0.37], [0, -2.42, 0], [0.74, 0, -2.87]]}]}, "ground_state": {"method": "r²SCAN+rVV10", "program": "dft", "energy_above_hull_meV_per_atom": 94, "magnetic_order": "none"}, "notes_on_the_results": {"notes": ["Where the gap without exact exchange is narrow or closed, as it is here, HSE06's electronic permittivity can be far off.", "The remaining notes are on the crystal's structure and ground state.", "In r²SCAN+rVV10, a gap as narrow as this crystal's is often half the real one, or less."]}, "run_times": {"this_property": ["HSE06 single point (8 atoms, 32 k-points): 9 s on 16 vCPUs (AMD EPYC).", "HSE06 DFPT permittivity and Born charges with their ground state (8 atoms, 32 k-points, 256-point k-mesh for the field's response in a reduced basis, 384-point k-mesh for the sum of the electric susceptibility, 12-point k-mesh for the exact exchange in that response): 50 min on 32 vCPUs (Intel Xeon).", "Together these used 27 vCPU-hours."]}}